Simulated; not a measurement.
{"formula": "CaBi2NbO8", "space_group": "Cmmm", "property": "optical response and colour of a metal", "method": {"name": "r²SCAN", "program": "dft", "known_error": "In our tests on 21 metals, its reflectance near 633 nm missed the measured one by 4 percentage points in the median, but by 19 to 28 in copper, TiN and AuAl₂, and in an earlier test by 38 in VN."}, "notes": ["The spectrum is that of independent particles, without local fields or spin–orbit coupling. The free electrons' damping isn't calculated, but taken as 0.1 eV. The transitions between bands are smeared by 0.1 eV, and their lifetimes, which would smooth peaks and dips, are left out.", "A reflectance is a flat surface's at normal incidence, and the colour is that of its mirror reflection in daylight. They and ε are means over polarisations. The film is free-standing and has that mean ε, and the sunlight is AM1.5G. The sphere is far smaller than the wavelength, and a value for a range is a mean over photon energy.", "Correlation, which makes the electrons of a narrow d band heavier, is left out, so the real plasma energies are probably lower.", "The lowest plasmon is taken as the first energy at which ε₁ rises through zero with an ε₂ under 2, or under 5 if that zero is sharp. The strongest peak of energy loss can lie far higher."], "caution": "The crystal's structure or ground state is in some doubt; see the notes after the results.", "values": {"unscreened_plasma_energy_of_free_electrons_eV": 2.51, "least_unscreened_plasma_energy_over_polarisations_eV": 1.17, "polarisation_of_plasmon_and_onset": "along a", "lowest_plasmon_eV": 1.35, "interband_onset_eV": 0.67, "width_of_clear_window_above_plasmon_eV": 0.72, "reflectance_percent": {"450 nm": 23, "550 nm": 20, "633 nm": 16, "650 nm": 15}, "permittivity_at_633_nm": {"ε1": 5.3, "ε2": 0.44}, "interband_ε2": {"0.5 eV": 1.9, "0.75 eV": 1.2, "1 eV": 1.5, "1.25 eV": 0.71, "1.5 eV": 0.22, "2 eV": 0.47, "3 eV": 4.4, "5 eV": 6.5}, "colour_CIELAB": {"L*": 51, "a*": -3, "b*": -6, "C*": 6}, "sunlight_absorbed_by_an_opaque_piece_percent": 77, "daylight_through_a_10_nm_film_percent": 80, "width_of_hyperbolic_range_eV": 0.63, "absorption_of_a_small_sphere_in_water_um2_per_um3": {"400 to 700 nm": 5.9, "700 to 1350 nm": 10}, "mean_interband_ε2_from_800_to_2500_nm": 1.0}, "structure": {"cell": {"a": 6.92, "b": 7.103, "c": 6.762}, "sites": [["Ca", "2a", 0, 0, 0], ["Bi", "4l", 0, 0.5, 0.252], ["Nb", "2d", 0, 0, 0.5], ["O", "4i", 0, 0.3172, 0], ["O", "4j", 0, 0.2935, 0.5], ["O", "8o", 0.19, 0, 0.2846]], "relaxed_in": "r²SCAN", "starting_structure": "a calculated one from the Alexandria database"}, "ground_state": {"method": "r²SCAN", "program": "dft", "energy_above_hull_meV_per_atom": 89, "magnetic_order": "none"}, "notes_on_the_results": {"notes": ["The free electrons' plasma energy is 2.51 eV (3.1 along a, 1.2 along b and 2.8 along c). The plasmon is given for light polarised along a, where the crystal conducts best. With the transitions between bands, the lowest plasmon lies at 1.35 eV, where that polarisation's ε₁ rises through zero and ε₂, with the free electrons' part, is 0.89. By axis, the lowest plasmons are: 1.35 eV along a, 0.48 eV along b and 1.24 eV along c.", "Up to 8 eV, the mean ε₂ of the transitions between bands has local peaks of 4.9 at 3.2 eV, 7.4 at 5.2 eV and 4.4 at 6.9 eV. For light polarised along a, the ε₂ of the transitions between bands first reaches 1 at 0.67 eV. It stays under 1 from the plasmon up to 2.06 eV, which is a clear window of 0.72 eV.", "At 633 nm, depending on the polarisation, it reflects 15% along a, 18% along b and 14% along c, a contrast of 4 points.", "Between 0.5 and 5 eV, a small sphere of it in water absorbs with its most prominent peak at 1.09 eV, where its cross-section for each volume is 24 μm² per μm³ and ε is −2.9 + 2.4i for the polarisation that absorbs most. The sphere's plasmon needs ε₁ near −3.5 and a small ε₂.", "From 0.57 eV to 1.20 eV the crystal is hyperbolic: ε₁ is negative for one polarisation and positive for another, and in both larger in size than ε₂. The loss matters least at 0.75 eV, where ε is −10 + 3.6i along a, 3.0 + 1.0i along b and −8.2 + 3.4i along c. Its lower end is set by the positive ε₁, and just beyond it ε is 1.3 + 1.5i along b. Its upper end is set by the negative ε₁, and just beyond it ε is −1.5 + 1.6i along a.", "The remaining notes are on the crystal's structure and ground state.", "By the formula's charges, its Bi has a partly filled s shell, so in the real crystal those ions may split into two valences and open a gap. In our tests BaBiO₃, SrBiO₃ and BiO₂ were metals with one Bi site, but had gaps in lower forms with two."]}, "run_times": {"this_property": ["r²SCAN single point with independent-particle optics (12 atoms, 392 k-points, 196-point k-mesh for the optics, 113 bands, k·p interpolation between the k-points): 2.3 min on 4 vCPUs (Intel Xeon)."]}}